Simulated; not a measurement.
{"formula": "Na3Co(CO3)2Cl", "space_group": "Fd-3", "property": "band gap", "method": {"name": "HSE06, without phonons or spin–orbit coupling", "program": "dft", "known_error": "In our tests on 44 magnetic insulators of 3d metals, HSE06 missed the measured gap, mostly an edge of absorption, by 0.7 eV on average, and was usually too wide."}, "notes": ["The least direct gap is taken within one spin.", "Excitations within a partly filled d shell can absorb light far below this gap.", "The remaining notes are on the crystal's structure and ground state.", "r²SCAN+U can choose the wrong magnetic order, or give one to a crystal that really has none."], "caution": "The crystal's structure or ground state is in some doubt; see the notes after the results.", "structure": {"origin_choice": 2, "cell": {"a": 13.982}, "sites": [["Na", "48f", 0.4011, 0.125, 0.125], ["Co", "16c", 0, 0, 0], ["C", "32e", 0.2177, 0.2177, 0.2177], ["O", "96g", 0.0172, 0.1025, 0.2753], ["Cl", "16d", 0.5, 0.5, 0.5]], "relaxed_in": "r²SCAN+U (U = 2.3 eV on Co)", "starting_structure": "a measured one from the Crystallography Open Database"}, "values": {"band_gap_eV": 4.47, "gap_type": "indirect, but nearly direct", "valence_top_at": "L", "conduction_bottom_at": "Γ", "least_direct_gap_eV": 4.49, "least_direct_gap_at": "Γ", "sizes_of_the_largest_moments_within_atomic_spheres_μB": {"Co": 2.66}}, "ground_state": {"method": "r²SCAN+U", "program": "dft", "energy_above_hull_meV_per_atom": 0, "band_gap_eV": 3.35, "magnetic_order": "ferromagnetic", "kind_of_order_is_decided_in_this_method": false}, "notes_on_the_results": {"notes": ["Both edges belong to the minority spin.", "The remaining notes are on the crystal's structure and ground state.", "The magnetic order is undecided, since the lowest states are too close to rank with confidence."]}, "run_times": {"this_property": ["HSE06 single point (52 atoms, 2×2×2 k-mesh, spin-polarised): 51 s on 16 vCPUs (AMD EPYC)."]}}